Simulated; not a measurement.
{"formula": "CaSeO4", "space_group": "Cmce", "property": "electronic permittivity and Born charges", "method": {"name": "HSE06 perturbation theory, with the ions held, on the structure from r²SCAN", "program": "dft", "known_error": "In our tests of HSE06 on 19 crystals without moments, the electronic permittivity was typically 2% from the measured one, and at worst 35% too low."}, "notes": ["Those differ slightly, which adds to the error of any difference between the runs, and can by itself fail a check.", "The indices and the reflectance, at normal incidence, hold well below the gap and above the vibrations, and the polarisability is by Clausius and Mossotti's relation. A single permittivity is a mean over directions, and the single index and the reflectance follow from the mean electronic permittivity. The principal indices are listed lowest first, and the birefringence is their spread.", "Tensors have x along a and y in the plane of a and b, and a Born tensor is that of the atom at its site's listed position, with a row for each direction of the field. An element's sites are numbered in the structure's order.", "The structure's stability wasn't tested in HSE06.", "The remaining notes are on the crystal's structure and ground state.", "The gap in r²SCAN is typically 20 to 30% too narrow, by our tests."], "caution": "Some of these results are doubtful; see the notes after them.", "structure": {"cell": {"a": 7.204, "b": 14.414, "c": 6.376}, "sites": [["Ca", "8f", 0, 0.1247, 0.1204], ["Se", "8f", 0, 0.1233, 0.6165], ["O", "8f", 0, 0.0389, 0.7899], ["O", "8f", 0, 0.2184, 0.759], ["O", "16g", 0.1786, 0.1192, 0.4563]], "relaxed_in": "r²SCAN", "starting_structure": "a calculated one from the Materials Project"}, "values": {"electronic_permittivity": 2.74, "refractive_index": 1.66, "principal_refractive_indices": [1.63, 1.63, 1.705], "birefringence": 0.074, "reflectance_below_the_gap": 0.061, "electronic_polarisability_Å3_per_formula_unit": 7.26, "electronic_permittivity_tensor": [[2.66, 0, 0], [0, 2.66, 0], [0, 0, 2.91]], "born_charges_e": [{"site": "Ca", "mean": 2.61, "tensor": [[2.54, 0, 0], [0, 2.44, 0.06], [0, -0.19, 2.84]]}, {"site": "Se", "mean": 3.34, "tensor": [[3.25, 0, 0], [0, 3.21, -0.07], [0, -0.12, 3.57]]}, {"site": "O1", "mean": -1.51, "tensor": [[-0.94, 0, 0], [0, -1.85, 0.49], [0, 0.46, -1.73]]}, {"site": "O2", "mean": -1.4, "tensor": [[-0.92, 0, 0], [0, -1.87, -0.18], [0, -0.25, -1.42]]}, {"site": "O3", "mean": -1.52, "tensor": [[-1.97, -0.01, 0.48], [0.03, -0.97, -0.02], [0.39, 0.04, -1.63]]}]}, "ground_state": {"method": "r²SCAN", "program": "dft", "energy_above_hull_meV_per_atom": 0, "magnetic_order": "none"}, "notes_on_the_results": {"notes": ["The field's k-mesh was a little too coarse. So HSE06's response is corrected by two thirds of the change that r²SCAN shows from that mesh to a converged one, since HSE06's electronic permittivity changed by about that share in our tests. Uncorrected, the mean electronic permittivity is 2.73."]}, "run_times": {"this_property": ["HSE06 single point (24 atoms, 8 k-points): 14 s on 16 vCPUs (AMD EPYC).", "HSE06 DFPT permittivity and Born charges with their ground state (24 atoms, 8 k-points): 8.8 min on 16 vCPUs (AMD EPYC).", "r²SCAN DFPT permittivity and Born charges with their ground state (24 atoms, 8 k-points): 2.1 min on 4 vCPUs (AMD EPYC).", "r²SCAN DFPT permittivity and Born charges with their ground state (24 atoms, 36 k-points, 36-point k-mesh for the density and further k-points of its own for the field's response): 11 s on 16 vCPUs (AMD EPYC).", "Together these used 2.6 vCPU-hours."]}}